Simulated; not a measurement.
{"formula": "Ag6Ga", "space_group": "R-3m", "property": "orbital make-up of the electronic states", "method": {"name": "r²SCAN, with Löwdin's projections of the states", "program": "our DFT code", "known_error": "In our tests on 61 crystals, our DFT code and VASP agreed within 0.05 eV on a centre and 1 point on a share nine times in ten, but another choice of orbitals often changes a share by 10 to 60% of itself, and typically moves a centre by 0.1 eV, or by 0.3 for an early metal's d and 0.7 for a metal's p."}, "notes": ["Our DFT code projects the states on free atoms' orbitals, made orthogonal by Löwdin's method, and our own script averages over energy, so counts and shares are approximate.", "A shell's centre is the mean energy of the middle 80% of its filled states, over all its element's atoms, and its marks are the means around their 10% and 90% points. Its count includes its share of the bonds, so a formally empty shell has one too.", "Energies are from the Fermi level, and states are counted down to −12 eV, or −17 for Ga 4s and Ga 4p. A shell may have gaps between its marks, so its centre is a mean and needn't be a level. Weight in a distant band can pull a mark far out, and the centre too.", "Densities of states are of both spins, and are converged to about 5%, except beside narrow peaks and in dips. Those at the Fermi level are averaged over about 0.1 eV, so beside a steep edge they take in its tail."], "caution": "Some of these results are doubtful; see the notes after them.", "structure": {"cell": {"a": 4.595, "c": 19.683}, "sites": [["Ag", "6c", 0, 0, 0.1407], ["Ag", "6c", 0, 0, 0.2875], ["Ag", "6c", 0, 0, 0.4296], ["Ga", "3a", 0, 0, 0]], "relaxed_in": "r²SCAN", "starting_structure": "a calculated one from the Alexandria database"}, "values": {"filled_shells": {"Ag 4d": {"electrons_per_atom": 9.8, "centre_eV": -4.89, "lower_mark_eV": -6.2, "upper_mark_eV": -3.6}, "Ga 4s": {"electrons_per_atom": 1.5, "centre_eV": -6.38, "lower_mark_eV": -8.6, "upper_mark_eV": -1.3}, "Ga 4p": {"electrons_per_atom": 2.7, "centre_eV": -3.13, "lower_mark_eV": -6.4, "upper_mark_eV": -0.4}}, "states_at_the_fermi_level_per_eV_per_atom": 0.27, "mean_states_per_eV_per_atom_in_ranges_from_the_fermi_level": {"−1.5 to 0 eV": 0.28, "−0.3 to 0 eV": 0.28, "0 to 0.3 eV": 0.28, "0 to 1.5 eV": 0.24}, "shares_at_the_fermi_level_percent": {"Ga 4p": 33, "Ag 4d": 15, "Ga 4s": 5, "the rest": 46}, "states_at_the_fermi_level_per_eV_per_atom_of_its_element": {"Ag 4d": 0.048, "Ga 4s": 0.1, "Ga 4p": 0.64}}, "ground_state": {"method": "r²SCAN", "program": "our DFT code", "energy_above_hull_meV_per_atom": 41, "magnetic_order": "none"}, "notes_on_the_results": {"notes": ["Within 1.5 eV of the Fermi level the density of states, per eV and atom and averaged over about 0.1 eV, is highest (0.30) at −0.60 eV. Within 1.5 eV of the Fermi level it is lowest (0.21) at the upper end of that range.", "The rest of the states lies in shells that aren't named, such as most elements' outer s, or in no orbital, as between the atoms. At the Fermi level it is so large that the named shells are a poor description. Most metals' empty p shells aren't projected on, so their neighbours' counts and shares take in part of that weight."]}, "run_times": {"this_property": ["Our DFT code, r²SCAN single point with density of states (7 atoms, 9×9×9 k-mesh, 17×17×17 k-mesh for the density of states): 17 s on 16 vCPUs (AMD EPYC)."]}}